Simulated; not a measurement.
{"film": "amorphous In–Ga oxide (In:Ga = 1:2)", "defect": "an oxygen vacancy", "method": "Plane-wave PAW DFT in VASP 6.6.1, with the potentials In_d, Ga_d_GW, Zn, O and H, at 450 eV, in a periodic amorphous cell of about 72 metal atoms, made self-consistent at the one k-point (¼, ¼, ¼). Each run begins with a rough one in PBEsol, which in a charged cell gives a BRMIX warning, as it starts from neutral atoms. Every run is a single point at a structure that r²SCAN relaxed in our DFT code, in a cell that a learned potential had quenched. A defect's structure is a minimum from a search about one site. It needn't be the lowest there, nor its charge the stable one. The cell has one defect for about 100 O, and a uniform background cancels any charge. Its O are matched to the perfect film's by the least movement, which also names any vacant site, and a distance from the defect is from the nearest of that site and its H. The O K edge is the absorption of X-rays by one O's 1s electron, in the dipole approximation, as the mean of three polarisations. The cell is made self-consistent, without spin, with a whole 1s electron or half of one taken from that O and from the cell, in the meta-GGA r²SCAN or LAK. With that density held, the empty levels are found at four special k-points. A line's energy is its level, plus the cost in total energy of the whole hole in the same functional, plus one constant for each method, which puts crystalline ZnO's highest peak at 537.6 eV, the median of seven published spectra, which span 1.1 eV. Lines are Gaussians, 1 eV wide at half height, and there are no vibrations or excitations of a second electron. Everything is for 528 to 548 eV. The edge is where the cross-section first reaches 0.25 Mb, the mean energy is weighted by it, and a peak is a maximum that stands out by 3% of the highest. An initial-state shift is the depth of r²SCAN's 1s level with no hole, less the mean in the perfect cell. For that, the levels of the half of the atoms that lie furthest from the defect are aligned with the perfect cell's. The O is the hydroxyl's, or at a vacancy the one within 4 Å whose level the vacancy changes most, up or down. It's compared with the O at the same site of the perfect film. A film's spectrum would be the mean over all its O. The initial-state shifts aren't corrected for the charged defect's periodic images or background. In, Ga and Zn count as bonded to O within 2.65, 2.35 and 2.5 Å, and to H within 2.45, 2.2 and 2.25, and H to O within 1.3.", "film's_making": "The film is modelled by 8 cubic, periodic and stoichiometric cells of 180 atoms, with no surface and no hydrogen of their own. A learned potential cooled each from a melt, at 10 K/ps from 1,900 to 700 K, at no pressure. r²SCAN relaxed the cells to zero pressure, though a cube keeps a shear stress of about 1 GPa, and aged them: it put a vacancy (neutral, and +2) or a proton at each O, or a hydride beside each metal atom, relaxed, undid that and relaxed again, and kept any form that was over 0.04 eV lower with no O–O or metal–metal bond. A wider search can still find lower ones. A sputtered or ALD film isn't made so, and its structure may differ.", "known_errors": "At three sites in r²SCAN with a whole hole, a 3×3×3 mesh in place of the four k-points changed the cross-section by 1% on average, and moved the edge and peaks by at most 0.1 eV, though a faint peak can come or go. No larger cell was tried, and no second code has repeated a spectrum.", "lab_check": "Six measured peaks of crystalline β-Ga₂O₃, In₂O₃ and Mg(OH)₂ were compared with our nearest ones. On the scale that we had fixed beforehand, from the highest peaks of ZnO and MgO, r²SCAN's with a whole hole were 1.0 eV off on average, or 30% of the peaks' spacing, which misses our bar of 15%. That matched different peaks of MgO, so after seeing the spectra we set the scale here on ZnO alone. On it the miss is 0.5 eV (15%) with a whole hole in either functional, which is no fresh test. Half a hole does as well on the oxides, but gives no separate first peak in the hydroxide. The heights weren't checked, and we found no measured spectrum of a film like these or of a defect.", "series": "O K edges: oxygen vacancies in amorphous In–Ga oxide (In:Ga = 1:2)", "cell": {"name": "cell 5, site 87, from a later search", "atoms_with_no_defect": "In24 Ga48 O108", "side_Å": 13.04, "film's_density_g/cm³": 5.82}, "charge": "+2", "metals_about_the_vacant_site_in_the_perfect_film": "In2Ga", "atoms_within_4_Å_of_the_defect_or_described_below,_by_their_numbers_in_this_cell,_xyz_in_Å": "the vacant site: 0.00 0.00 0.00; O 90: -0.15 -0.68 -1.92; Ga 24: 0.24 -2.06 -0.79; O 135: -0.69 1.95 -0.85; O 91: -0.79 -2.22 0.75; In 15: -2.14 -0.63 1.11; Ga 37: -1.47 0.64 -1.96; O 168: 1.87 -2.11 0.15; In 5: 1.85 1.80 1.36; O 130: -2.75 -0.41 -0.90; O 85: 1.75 0.02 2.47; O 152: 2.44 1.97 -0.56; O 88: 0.11 2.49 2.13; O 120: -1.32 -0.35 3.00; O 153: -2.77 1.48 1.54; In 13: -1.45 3.11 0.73; In 17: 0.97 2.68 -2.11; Ga 26: 0.36 -0.78 3.44; O 136: -0.02 1.36 -3.48; In 9: 1.25 -0.45 -3.51; O 122: 1.95 -2.19 -2.46; O 105: -0.76 -3.31 -1.86; In 11: 3.01 -1.64 1.89", "O": "atom 105", "is": "the most changed O within 4 Å", "neighbours_(and_how_many_O_each_metal_has)": "Ga at 1.84 Å (4 O), Ga at 1.90 Å (4 O), Ga at 1.93 Å (4 O)", "from_the_defect_Å": 3.87, "in_the_perfect_film": "Ga at 1.82 Å (4 O), Ga at 1.93 Å (5 O), Ga at 2.01 Å (5 O)", "moved_from_there_Å": 0.36, "initial-state_shift_in_r²SCAN_eV": 0.41, "of_which_the_change_from_the_perfect_film_eV": 0.69, "absorption_in_the_perfect_film": {"cross-section_in_Mb_at_every_0.5_eV_from_528_eV": {"r²SCAN, whole hole": "0.00 0.00 0.00 0.00 0.00 0.00 0.01 0.04 0.11 0.25 0.48 0.83 1.17 1.25 1.02 0.73 0.62 0.62 0.65 0.64 0.63 0.69 0.73 0.72 0.71 0.72 0.72 0.69 0.62 0.49 0.40 0.37 0.33 0.32 0.33 0.34 0.36 0.36 0.34 0.35 0.40", "r²SCAN, half a hole": "0.00 0.00 0.00 0.00 0.00 0.01 0.03 0.06 0.10 0.19 0.34 0.61 0.97 1.27 1.21 0.94 0.79 0.76 0.72 0.63 0.64 0.76 0.84 0.85 0.87 0.90 0.93 0.94 0.82 0.65 0.56 0.48 0.42 0.39 0.40 0.42 0.41 0.39 0.39 0.43 0.50", "LAK, whole hole": "0.00 0.00 0.00 0.00 0.00 0.00 0.02 0.05 0.12 0.27 0.51 0.84 1.15 1.21 0.99 0.72 0.62 0.61 0.61 0.60 0.59 0.63 0.68 0.69 0.68 0.68 0.67 0.65 0.61 0.50 0.40 0.36 0.33 0.32 0.33 0.34 0.36 0.35 0.33 0.35 0.41"}, "peaks_in_eV_(and_Mb)": {"r²SCAN, whole hole": "534.3 (1.26), 539.0 (0.73)", "r²SCAN, half a hole": "534.7 (1.29), 541.3 (0.95)", "LAK, whole hole": "534.3 (1.22), 539.4 (0.69)"}, "edge_eV": {"r²SCAN, whole hole": 532.51, "r²SCAN, half a hole": 532.74, "LAK, whole hole": 532.45}, "mean_energy_eV": {"r²SCAN, whole hole": 538.87, "r²SCAN, half a hole": 539.27, "LAK, whole hole": 538.85}}, "absorption_with_the_defect": {"cross-section_in_Mb_at_every_0.5_eV_from_528_eV": {"r²SCAN, whole hole": "0.00 0.00 0.00 0.00 0.00 0.00 0.00 0.01 0.03 0.09 0.23 0.52 1.02 1.42 1.38 1.02 0.71 0.66 0.76 0.89 0.86 0.76 0.75 0.72 0.66 0.66 0.64 0.56 0.48 0.40 0.33 0.31 0.31 0.30 0.29 0.28 0.30 0.34 0.35 0.38 0.42", "r²SCAN, half a hole": "0.00 0.00 0.00 0.00 0.00 0.00 0.01 0.02 0.05 0.10 0.18 0.34 0.62 1.01 1.37 1.22 0.91 0.86 0.98 1.04 0.92 0.89 0.93 0.86 0.81 0.85 0.87 0.83 0.71 0.58 0.48 0.42 0.39 0.37 0.34 0.32 0.36 0.38 0.41 0.45 0.45", "LAK, whole hole": "0.00 0.00 0.00 0.00 0.00 0.00 0.00 0.01 0.03 0.10 0.26 0.56 1.07 1.41 1.32 0.96 0.69 0.67 0.77 0.86 0.80 0.69 0.70 0.68 0.64 0.63 0.60 0.53 0.46 0.39 0.33 0.30 0.30 0.30 0.29 0.28 0.29 0.33 0.35 0.38 0.41"}, "peaks_in_eV_(and_Mb)": {"r²SCAN, whole hole": "534.7 (1.46), 537.6 (0.90)", "r²SCAN, half a hole": "535.1 (1.39), 537.4 (1.05), 538.9 (0.93), 540.9 (0.87)", "LAK, whole hole": "534.6 (1.43), 537.6 (0.87)"}, "edge_eV": {"r²SCAN, whole hole": 533.04, "r²SCAN, half a hole": 533.27, "LAK, whole hole": 532.99}, "mean_energy_eV": {"r²SCAN, whole hole": 538.8, "r²SCAN, half a hole": 539.28, "LAK, whole hole": 538.76}}, "change_from_the_perfect_film_eV": {"edge": {"r²SCAN, whole hole": 0.53, "r²SCAN, half a hole": 0.53, "LAK, whole hole": 0.54}, "mean energy": {"r²SCAN, whole hole": -0.07, "r²SCAN, half a hole": 0.01, "LAK, whole hole": -0.09}}, "run_times": ["r²SCAN ground state, with core levels and field gradients, in VASP, 2 runs (179 to 180 atoms): 662 to 1,384 s each on 16 vCPUs (AMD EPYC, Intel Xeon).", "r²SCAN single point with a core hole, and its absorption at that density, in VASP, 2 runs (179 to 180 atoms): 1,867 to 2,134 s each on 16 vCPUs (Intel Xeon).", "r²SCAN single point with half a core hole, and its absorption at that density, in VASP, 2 runs (179 to 180 atoms): 2,164 to 2,305 s each on 16 vCPUs (AMD EPYC, Intel Xeon).", "LAK single point with a core hole, and its absorption at that density, in VASP, 2 runs (179 to 180 atoms): 2,958 to 3,480 s each on 16 vCPUs (AMD EPYC).", "LAK ground state, with core levels and field gradients, in VASP, 2 runs (179 to 180 atoms): 1,024 to 1,063 s each on 16 vCPUs (AMD EPYC, Intel Xeon)."]}